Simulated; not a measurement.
{"material": "amorphous Ti₀.₆Sr₀.₄O₁.₆ on GaN", "family": "amorphous insulators on GaN and silicon carbide", "design": {"channel": "GaN", "host": "Ti", "guest": "Sr", "share": 0.4, "nitrogen": 0}, "what": "one periodic stack of amorphous Ti₀.₆Sr₀.₄O₁.₆ and GaN(0001), with two interfaces", "formula": "Ga120Sr16Ti24H18N120O73", "method": "Quenched from the melt with the learned potential PET-MAD, and partly relaxed in r²SCAN with the channel's inner planes held. The barriers use this stack's line-up, HSE06 edges for the channel, and dielectric-dependent PBE0 edges for the vibrating glass. The channel is two mirrored halves, whose backs are capped with hydrogen and face each other across a gap.", "check_against_measurements": {"summary": "Barriers for holes were compared with 18 photoemission values from three groups, mostly of simple oxides on GaN. A change of insulator within one group's values was 0.63 eV off, against 1.03 eV for predicting no change, but among the metal oxides alone it was hardly better than predicting no change. Barriers for electrons failed the same check (1.6 eV off, no better than no change), and oxynitrides, the interface's own dipole and the other properties are unchecked.", "properties": {"barrier for holes": {"bar": "missed, with an error in a change of 0.63 eV, where 0.5 was allowed and predicting no change gives 1.03", "least_change_taken_as_resolved": "0.65 eV"}}, "failed": {"barrier for electrons": "an error in a change of 1.63 eV, against a bar of 0.50 and 1.60 for predicting no change"}}, "known_limit": "Against 12 measured cases on GaN and SiC, ten of this method's conduction edges were within about 0.8 eV, as often high as low. MgO's was about 3 eV too low, and that of an oxide of Al and Ti 1.5 eV too high. So a change in the barrier for electrons between insulators was no better than predicting none.", "caveats": ["By our own rule, a cell is partly crystallised if its cations' strongest Bragg peak is over half a perfect crystal's. Glassy ones have 0.15 to 0.4 of it, and some lie between.", "The hybrid's gaps of these glasses can miss those of real films by about 2 eV either way. Silica's is 9.9 eV against a measured 8.9 (Afanas'ev and Stesmans, 2000), and MgO's barriers on GaN are 2.3 eV for holes and 0.1 for electrons, against a measured 1.2 and 2.8 (Supardan and colleagues, 2019)."], "against_photoemission": "This very pair wasn't compared. In the check's TiO₂ on GaN, the insulator's conduction edge over the channel's valence edge is 0.53 eV above one group's measured value, and the barrier for holes is 0.34 eV above one group's measured value. This design may miss by another amount.", "quench_ps": 13.8, "partly_crystallised": false, "strongest_bragg_peak_of_the_cations": 0.28, "barriers_ev": {"electrons": 1.39, "holes": 1.073}, "r2scan_gap_at_one_k_point_ev": 2.033, "largest_force_left_ev_angstrom": 0.047, "structure_from_learned_potential": {"lattice_angstrom": [[9.567, 5.524, 0.0], [-9.567, 5.524, 0.0], [0.0, 0.0, 46.907]], "sites_fractional": [["Ga", 0.0045, 0.5047, 0.5977], ["Ga", 0.1749, 0.8371, 0.5996], ["Ga", 0.0004, 0.0021, 0.5985], ["Ga", 0.1658, 0.3369, 0.597], ["Ga", 0.3285, 0.6638, 0.6011], ["Ga", 0.3282, 0.1676, 0.5973], ["Ga", 0.4959, 0.4946, 0.6005], ["Ga", 0.6665, 0.8357, 0.5994], ["Ga", 0.4976, 0.0016, 0.5903], ["Ga", 0.6543, 0.3271, 0.5972], ["Ga", 0.8306, 0.6624, 0.6031], ["Ga", 0.8354, 0.1689, 0.5978], ["N", 0.1701, 0.6705, 0.5839], ["N", 0.3343, 0.0065, 0.5827], ["N", 0.1624, 0.1673, 0.5837], ["N", 0.3352, 0.5027, 0.5852], ["N", 0.4974, 0.8322, 0.5857], ["N", 0.4941, 0.3327, 0.5832], ["N", 0.6646, 0.6661, 0.5871], ["N", 0.8325, 0.9991, 0.5845], ["N", 0.6676, 0.167, 0.5837], ["N", 0.8284, 0.4957, 0.5862], ["N", 0.9997, 0.8319, 0.5871], ["N", 0.9989, 0.335, 0.5839], ["Ga", 0.1678, 0.6675, 0.543], ["Ga", 0.3313, 0.0006, 0.5415], ["Ga", 0.1657, 0.1666, 0.5425], ["Ga", 0.3343, 0.5007, 0.5435], ["Ga", 0.4994, 0.8305, 0.5427], ["Ga", 0.4989, 0.3337, 0.5424], ["Ga", 0.6668, 0.6659, 0.5444], ["Ga", 0.8335, 0.9996, 0.543], ["Ga", 0.6687, 0.1686, 0.5417], ["Ga", 0.8331, 0.5004, 0.5439], ["Ga", 0.9995, 0.8324, 0.5444], ["Ga", 0.0002, 0.334, 0.5426], ["N", 0.0, 0.5, 0.5291], ["N", 0.1667, 0.8333, 0.5291], ["N", 0.0, 0.0, 0.5291], ["N", 0.1667, 0.3333, 0.5291], ["N", 0.3333, 0.6667, 0.5291], ["N", 0.3333, 0.1667, 0.5291], ["N", 0.5, 0.5, 0.5291], ["N", 0.6667, 0.8333, 0.5291], ["N", 0.5, 0.0, 0.5291], ["N", 0.6667, 0.3333, 0.5291], ["N", 0.8333, 0.6667, 0.5291], ["N", 0.8333, 0.1667, 0.5291], ["Ga", 0.0, 0.5, 0.4874], ["Ga", 0.1667, 0.8333, 0.4874], ["Ga", 0.0, 0.0, 0.4874], ["Ga", 0.1667, 0.3333, 0.4874], ["Ga", 0.3333, 0.6667, 0.4874], ["Ga", 0.3333, 0.1667, 0.4874], ["Ga", 0.5, 0.5, 0.4874], ["Ga", 0.6667, 0.8333, 0.4874], ["Ga", 0.5, 0.0, 0.4874], ["Ga", 0.6667, 0.3333, 0.4874], ["Ga", 0.8333, 0.6667, 0.4874], ["Ga", 0.8333, 0.1667, 0.4874], ["N", 0.1667, 0.6667, 0.4738], ["N", 0.3333, 1.0, 0.4738], ["N", 0.1667, 0.1667, 0.4738], ["N", 0.3333, 0.5, 0.4738], ["N", 0.5, 0.8333, 0.4738], ["N", 0.5, 0.3333, 0.4738], ["N", 0.6667, 0.6667, 0.4738], ["N", 0.8333, 1.0, 0.4738], ["N", 0.6667, 0.1667, 0.4738], ["N", 0.8333, 0.5, 0.4738], ["N", 0.0, 0.8333, 0.4738], ["N", 1.0, 0.3333, 0.4738], ["Ga", 0.1667, 0.6667, 0.432], ["Ga", 0.3333, 1.0, 0.432], ["Ga", 0.1667, 0.1667, 0.432], ["Ga", 0.3333, 0.5, 0.432], ["Ga", 0.5, 0.8333, 0.432], ["Ga", 0.5, 0.3333, 0.432], ["Ga", 0.6667, 0.6667, 0.432], ["Ga", 0.8333, 1.0, 0.432], ["Ga", 0.6667, 0.1667, 0.432], ["Ga", 0.8333, 0.5, 0.432], ["Ga", 0.0, 0.8333, 0.432], ["Ga", 1.0, 0.3333, 0.432], ["N", 0.0, 0.5, 0.4184], ["N", 0.1667, 0.8333, 0.4184], ["N", 0.0, 0.0, 0.4184], ["N", 0.1667, 0.3333, 0.4184], ["N", 0.3333, 0.6667, 0.4184], ["N", 0.3333, 0.1667, 0.4184], ["N", 0.5, 0.5, 0.4184], ["N", 0.6667, 0.8333, 0.4184], ["N", 0.5, 0.0, 0.4184], ["N", 0.6667, 0.3333, 0.4184], ["N", 0.8333, 0.6667, 0.4184], ["N", 0.8333, 0.1667, 0.4184], ["Ga", 0.0, 0.5, 0.3767], ["Ga", 0.1667, 0.8333, 0.3767], ["Ga", 0.0, 0.0, 0.3767], ["Ga", 0.1667, 0.3333, 0.3767], ["Ga", 0.3333, 0.6667, 0.3767], ["Ga", 0.3333, 0.1667, 0.3767], ["Ga", 0.5, 0.5, 0.3767], ["Ga", 0.6667, 0.8333, 0.3767], ["Ga", 0.5, 0.0, 0.3767], ["Ga", 0.6667, 0.3333, 0.3767], ["Ga", 0.8333, 0.6667, 0.3767], ["Ga", 0.8333, 0.1667, 0.3767], ["N", 0.1667, 0.6667, 0.363], ["N", 0.3333, 1.0, 0.363], ["N", 0.1667, 0.1667, 0.363], ["N", 0.3333, 0.5, 0.363], ["N", 0.5, 0.8333, 0.363], ["N", 0.5, 0.3333, 0.363], ["N", 0.6667, 0.6667, 0.363], ["N", 0.8333, 1.0, 0.363], ["N", 0.6667, 0.1667, 0.363], ["N", 0.8333, 0.5, 0.363], ["N", 0.0, 0.8333, 0.363], ["N", 1.0, 0.3333, 0.363], ["H", 0.3333, 1.0, 0.3413], ["H", 0.1667, 0.1667, 0.3413], ["H", 0.3333, 0.5, 0.3413], ["H", 0.5, 0.8333, 0.3413], ["H", 0.6667, 0.6667, 0.3413], ["H", 0.6667, 0.1667, 0.3413], ["H", 0.8333, 0.5, 0.3413], ["H", 0.0, 0.8333, 0.3413], ["H", 1.0, 0.3333, 0.3413], ["Ga", 0.9985, 0.4997, 0.9994], ["Ga", 0.1637, 0.8352, 0.0066], ["Ga", 0.9874, 0.0154, 0.9987], ["Ga", 0.1641, 0.3323, 0.9987], ["Ga", 0.3258, 0.6637, 0.0014], ["Ga", 0.3337, 0.1701, 0.9977], ["Ga", 0.4957, 0.4939, 0.9996], ["Ga", 0.6582, 0.8263, 0.0001], ["Ga", 0.5018, 0.0025, 0.0016], ["Ga", 0.6708, 0.3337, 0.998], ["Ga", 0.8301, 0.6645, 0.9986], ["Ga", 0.8403, 0.1548, 0.9994], ["N", 0.1602, 0.6663, 0.0149], ["N", 0.3324, 0.0028, 0.0133], ["N", 0.1651, 0.1663, 0.0129], ["N", 0.3299, 0.499, 0.0136], ["N", 0.494, 0.8308, 0.0143], ["N", 0.5028, 0.3297, 0.0133], ["N", 0.6634, 0.6618, 0.0128], ["N", 0.8179, 0.9849, 0.0169], ["N", 0.6744, 0.1677, 0.0122], ["N", 0.8337, 0.5014, 0.0135], ["N", 0.9961, 0.841, 0.0104], ["N", 0.9989, 0.3335, 0.0127], ["Ga", 0.1658, 0.6649, 0.0565], ["Ga", 0.3349, 0.0026, 0.0558], ["Ga", 0.1669, 0.1668, 0.0546], ["Ga", 0.333, 0.4993, 0.0551], ["Ga", 0.5002, 0.8331, 0.0556], ["Ga", 0.501, 0.333, 0.0548], ["Ga", 0.666, 0.6662, 0.0548], ["Ga", 0.8312, 0.9982, 0.0567], ["Ga", 0.6692, 0.168, 0.0546], ["Ga", 0.8331, 0.4998, 0.0549], ["Ga", 0.997, 0.8345, 0.055], ["Ga", 0.0002, 0.3333, 0.0547], ["N", 0.0, 0.5, 0.069], ["N", 0.1667, 0.8333, 0.069], ["N", 0.0, 0.0, 0.069], ["N", 0.1667, 0.3333, 0.069], ["N", 0.3333, 0.6667, 0.069], ["N", 0.3333, 0.1667, 0.069], ["N", 0.5, 0.5, 0.069], ["N", 0.6667, 0.8333, 0.069], ["N", 0.5, 0.0, 0.069], ["N", 0.6667, 0.3333, 0.069], ["N", 0.8333, 0.6667, 0.069], ["N", 0.8333, 0.1667, 0.069], ["Ga", 0.0, 0.5, 0.1107], ["Ga", 0.1667, 0.8333, 0.1107], ["Ga", 0.0, 0.0, 0.1107], ["Ga", 0.1667, 0.3333, 0.1107], ["Ga", 0.3333, 0.6667, 0.1107], ["Ga", 0.3333, 0.1667, 0.1107], ["Ga", 0.5, 0.5, 0.1107], ["Ga", 0.6667, 0.8333, 0.1107], ["Ga", 0.5, 0.0, 0.1107], ["Ga", 0.6667, 0.3333, 0.1107], ["Ga", 0.8333, 0.6667, 0.1107], ["Ga", 0.8333, 0.1667, 0.1107], ["N", 0.1667, 0.6667, 0.1244], ["N", 0.3333, 1.0, 0.1244], ["N", 0.1667, 0.1667, 0.1244], ["N", 0.3333, 0.5, 0.1244], ["N", 0.5, 0.8333, 0.1244], ["N", 0.5, 0.3333, 0.1244], ["N", 0.6667, 0.6667, 0.1244], ["N", 0.8333, 1.0, 0.1244], ["N", 0.6667, 0.1667, 0.1244], ["N", 0.8333, 0.5, 0.1244], ["N", 0.0, 0.8333, 0.1244], ["N", 1.0, 0.3333, 0.1244], ["Ga", 0.1667, 0.6667, 0.1661], ["Ga", 0.3333, 1.0, 0.1661], ["Ga", 0.1667, 0.1667, 0.1661], ["Ga", 0.3333, 0.5, 0.1661], ["Ga", 0.5, 0.8333, 0.1661], ["Ga", 0.5, 0.3333, 0.1661], ["Ga", 0.6667, 0.6667, 0.1661], ["Ga", 0.8333, 1.0, 0.1661], ["Ga", 0.6667, 0.1667, 0.1661], ["Ga", 0.8333, 0.5, 0.1661], ["Ga", 0.0, 0.8333, 0.1661], ["Ga", 1.0, 0.3333, 0.1661], ["N", 0.0, 0.5, 0.1798], ["N", 0.1667, 0.8333, 0.1798], ["N", 0.0, 0.0, 0.1798], ["N", 0.1667, 0.3333, 0.1798], ["N", 0.3333, 0.6667, 0.1798], ["N", 0.3333, 0.1667, 0.1798], ["N", 0.5, 0.5, 0.1798], ["N", 0.6667, 0.8333, 0.1798], ["N", 0.5, 0.0, 0.1798], ["N", 0.6667, 0.3333, 0.1798], ["N", 0.8333, 0.6667, 0.1798], ["N", 0.8333, 0.1667, 0.1798], ["Ga", 0.0, 0.5, 0.2215], ["Ga", 0.1667, 0.8333, 0.2215], ["Ga", 0.0, 0.0, 0.2215], ["Ga", 0.1667, 0.3333, 0.2215], ["Ga", 0.3333, 0.6667, 0.2215], ["Ga", 0.3333, 0.1667, 0.2215], ["Ga", 0.5, 0.5, 0.2215], ["Ga", 0.6667, 0.8333, 0.2215], ["Ga", 0.5, 0.0, 0.2215], ["Ga", 0.6667, 0.3333, 0.2215], ["Ga", 0.8333, 0.6667, 0.2215], ["Ga", 0.8333, 0.1667, 0.2215], ["N", 0.1667, 0.6667, 0.2351], ["N", 0.3333, 1.0, 0.2351], ["N", 0.1667, 0.1667, 0.2351], ["N", 0.3333, 0.5, 0.2351], ["N", 0.5, 0.8333, 0.2351], ["N", 0.5, 0.3333, 0.2351], ["N", 0.6667, 0.6667, 0.2351], ["N", 0.8333, 1.0, 0.2351], ["N", 0.6667, 0.1667, 0.2351], ["N", 0.8333, 0.5, 0.2351], ["N", 0.0, 0.8333, 0.2351], ["N", 1.0, 0.3333, 0.2351], ["H", 0.3333, 1.0, 0.2569], ["H", 0.1667, 0.1667, 0.2569], ["H", 0.3333, 0.5, 0.2569], ["H", 0.5, 0.8333, 0.2569], ["H", 0.6667, 0.6667, 0.2569], ["H", 0.6667, 0.1667, 0.2569], ["H", 0.8333, 0.5, 0.2569], ["H", 0.0, 0.8333, 0.2569], ["H", 1.0, 0.3333, 0.2569], ["O", 0.0086, 0.5224, 0.9599], ["Ti", 0.3647, 0.0663, 0.7151], ["Ti", 0.5207, 0.969, 0.816], ["O", 0.5762, 0.404, 0.902], ["Ti", 0.3218, 0.2489, 0.765], ["O", 0.6129, 0.411, 0.6886], ["Sr", 0.8565, 0.6438, 0.8521], ["O", 0.0186, 0.7843, 0.7696], ["O", 0.7651, 0.2984, 0.7145], ["O", 0.2735, 0.5044, 0.6938], ["O", 0.096, 0.6959, 0.8338], ["O", 0.0658, 0.3478, 0.7363], ["O", 0.7324, 0.1557, 0.9001], ["Sr", 0.0432, 0.82, 0.6661], ["Ti", 0.2206, 0.0665, 0.887], ["O", 0.6153, 0.7995, 0.7208], ["O", 0.1661, 0.3437, 0.6367], ["O", 0.4764, 0.3306, 0.7912], ["Sr", 0.6377, 0.6323, 0.9285], ["O", 0.6083, 0.165, 0.8133], ["O", 0.7005, 0.7352, 0.7841], ["Ti", 0.0853, 0.9614, 0.7434], ["O", 0.1322, 0.1507, 0.7394], ["Sr", 0.5446, 0.1701, 0.9245], ["O", 0.4789, 0.2357, 0.7356], ["O", 0.0493, 0.2014, 0.6882], ["O", 0.9775, 0.3033, 0.7928], ["O", 0.5948, 0.2736, 0.6349], ["O", 0.1624, 0.9474, 0.711], ["Ti", 0.8559, 0.5093, 0.9426], ["O", 0.937, 0.0277, 0.7881], ["O", 0.4107, 0.1544, 0.8755], ["Sr", 0.0062, 0.5267, 0.7774], ["O", 0.3573, 0.4085, 0.7424], ["O", 0.1235, 0.0541, 0.8536], ["O", 0.9973, 0.4045, 0.6854], ["O", 0.7726, 0.0676, 0.69], ["Ti", 0.8226, 0.6875, 0.7678], ["O", 0.1793, 0.6965, 0.6824], ["Sr", 0.9659, 0.1841, 0.9203], ["O", 0.3918, 0.4091, 0.8567], ["O", 0.8272, 0.6462, 0.6419], ["Sr", 0.6348, 0.916, 0.8828], ["O", 0.436, 0.8222, 0.9133], ["O", 0.8885, 0.8642, 0.7394], ["O", 0.8722, 0.8553, 0.8319], ["O", 0.8823, 0.9667, 0.891], ["O", 0.3004, 0.1785, 0.6361], ["O", 0.674, 0.864, 0.6391], ["Ti", 0.9214, 0.2562, 0.7074], ["O", 0.8279, 0.1591, 0.6367], ["Ti", 0.826, 0.0135, 0.6565], ["Ti", 0.2668, 0.7116, 0.8301], ["Ti", 0.4701, 0.2935, 0.659], ["O", 0.3412, 0.8877, 0.8051], ["Ti", 0.5113, 0.3435, 0.868], ["O", 0.625, 0.8101, 0.9606], ["O", 0.3574, 0.4879, 0.9135], ["O", 0.9032, 0.5506, 0.906], ["O", 0.1809, 0.9035, 0.9001], ["O", 0.7072, 0.3469, 0.9588], ["O", 0.4584, 0.8516, 0.8462], ["O", 0.5019, 0.9995, 0.9625], ["Sr", 0.8121, 0.4102, 0.6602], ["O", 0.4299, 0.9571, 0.7226], ["O", 0.6038, 0.9097, 0.7896], ["O", 0.8521, 0.1033, 0.7414], ["Ti", 0.1612, 0.2072, 0.6567], ["Sr", 0.6327, 0.6476, 0.6718], ["Ti", 0.1692, 0.5558, 0.6644], ["Sr", 0.1795, 0.3682, 0.8291], ["Ti", 0.0131, 0.2045, 0.7677], ["O", 0.3328, 0.6585, 0.6402], ["O", 0.2529, 0.5994, 0.8011], ["Sr", 0.1457, 0.9344, 0.8113], ["O", 0.666, 0.3953, 0.8439], ["O", 0.583, 0.6747, 0.88], ["Sr", 0.7969, 0.2504, 0.8548], ["O", 0.2576, 0.0506, 0.765], ["O", 0.0333, 0.5234, 0.6359], ["Ti", 0.7795, 0.9078, 0.8057], ["O", 0.3096, 0.6939, 0.9633], ["O", 0.2337, 0.8778, 0.6356], ["O", 0.802, 0.5563, 0.7976], ["O", 0.3084, 0.2792, 0.6849], ["Ti", 0.4016, 0.5558, 0.8785], ["O", 0.2107, 0.1924, 0.9114], ["O", 0.4766, 0.4718, 0.9614], ["Ti", 0.3182, 0.3312, 0.9407], ["Ti", 0.6596, 0.3762, 0.7255], ["Ti", 0.2273, 0.3505, 0.7124], ["Sr", 0.1767, 0.6852, 0.91], ["Ti", 0.4738, 0.8307, 0.9495], ["O", 0.7149, 0.3355, 0.7672], ["Ti", 0.7894, 0.9296, 0.7168], ["O", 0.999, 0.2201, 0.8628], ["O", 0.2643, 0.5918, 0.8621], ["O", 0.8309, 0.6484, 0.9591], ["Ti", 0.9415, 0.0349, 0.8571], ["O", 0.8428, 0.881, 0.6833], ["O", 0.3445, 0.1909, 0.9591], ["Sr", 0.4712, 0.6677, 0.7613], ["O", 0.7647, 0.0136, 0.8369], ["O", 0.43, 0.1175, 0.6796], ["O", 0.7481, 0.5614, 0.7386], ["O", 0.9287, 0.1036, 0.9704], ["Sr", 0.4122, 0.8826, 0.6671], ["O", 0.1955, 0.252, 0.7886], ["O", 0.4961, 0.4564, 0.6391], ["Sr", 0.6328, 0.0936, 0.7533], ["O", 0.0048, 0.0347, 0.6391], ["O", 0.1808, 0.3353, 0.9595], ["Ti", 0.6435, 0.3537, 0.8004]]}, "structure_after_r2scan": {"lattice_angstrom": [[9.567, 5.524, 0.0], [-9.567, 5.524, 0.0], [0.0, 0.0, 46.907]], "sites_fractional": [["Ga", 0.0063, 0.5046, 0.5981], ["Ga", 0.1756, 0.8365, 0.5999], ["Ga", 0.0022, 0.0019, 0.5982], ["Ga", 0.167, 0.3362, 0.5973], ["Ga", 0.3298, 0.6632, 0.6008], ["Ga", 0.3303, 0.1679, 0.5969], ["Ga", 0.4978, 0.4942, 0.6005], ["Ga", 0.668, 0.8351, 0.5993], ["Ga", 0.4988, 0.0021, 0.5908], ["Ga", 0.6572, 0.3279, 0.5969], ["Ga", 0.8331, 0.6622, 0.603], ["Ga", 0.8364, 0.1678, 0.5979], ["N", 0.1713, 0.67, 0.584], ["N", 0.3349, 0.0057, 0.5828], ["N", 0.1642, 0.1678, 0.5836], ["N", 0.3363, 0.5017, 0.5852], ["N", 0.499, 0.8325, 0.5858], ["N", 0.4961, 0.3328, 0.5831], ["N", 0.6661, 0.6656, 0.587], ["N", 0.8339, 0.9988, 0.5845], ["N", 0.6693, 0.1667, 0.5836], ["N", 0.8312, 0.496, 0.586], ["N", 0.0014, 0.8321, 0.5869], ["N", 0.0004, 0.3345, 0.5841], ["Ga", 0.1677, 0.6674, 0.5431], ["Ga", 0.3314, 0.0005, 0.5417], ["Ga", 0.1659, 0.1669, 0.5425], ["Ga", 0.3344, 0.5004, 0.5436], ["Ga", 0.4995, 0.8307, 0.5428], ["Ga", 0.4992, 0.3338, 0.5424], ["Ga", 0.667, 0.6657, 0.5445], ["Ga", 0.8337, 0.9997, 0.543], ["Ga", 0.6689, 0.1685, 0.5419], ["Ga", 0.8337, 0.5005, 0.5439], ["Ga", 0.9997, 0.8324, 0.5444], ["Ga", 0.0005, 0.334, 0.5428], ["N", 0.0, 0.5, 0.5291], ["N", 0.1667, 0.8333, 0.5291], ["N", 0.0, 0.0, 0.5291], ["N", 0.1667, 0.3333, 0.5291], ["N", 0.3333, 0.6667, 0.5291], ["N", 0.3333, 0.1667, 0.5291], ["N", 0.5, 0.5, 0.5291], ["N", 0.6667, 0.8333, 0.5291], ["N", 0.5, 0.0, 0.5291], ["N", 0.6667, 0.3333, 0.5291], ["N", 0.8333, 0.6667, 0.5291], ["N", 0.8333, 0.1667, 0.5291], ["Ga", 0.0, 0.5, 0.4874], ["Ga", 0.1667, 0.8333, 0.4874], ["Ga", 0.0, 0.0, 0.4874], ["Ga", 0.1667, 0.3333, 0.4874], ["Ga", 0.3333, 0.6667, 0.4874], ["Ga", 0.3333, 0.1667, 0.4874], ["Ga", 0.5, 0.5, 0.4874], ["Ga", 0.6667, 0.8333, 0.4874], ["Ga", 0.5, 0.0, 0.4874], ["Ga", 0.6667, 0.3333, 0.4874], ["Ga", 0.8333, 0.6667, 0.4874], ["Ga", 0.8333, 0.1667, 0.4874], ["N", 0.1667, 0.6667, 0.4738], ["N", 0.3333, 1.0, 0.4738], ["N", 0.1667, 0.1667, 0.4738], ["N", 0.3333, 0.5, 0.4738], ["N", 0.5, 0.8333, 0.4738], ["N", 0.5, 0.3333, 0.4738], ["N", 0.6667, 0.6667, 0.4738], ["N", 0.8333, 1.0, 0.4738], ["N", 0.6667, 0.1667, 0.4738], ["N", 0.8333, 0.5, 0.4738], ["N", 0.0, 0.8333, 0.4738], ["N", 1.0, 0.3333, 0.4738], ["Ga", 0.1667, 0.6667, 0.432], ["Ga", 0.3333, 1.0, 0.432], ["Ga", 0.1667, 0.1667, 0.432], ["Ga", 0.3333, 0.5, 0.432], ["Ga", 0.5, 0.8333, 0.432], ["Ga", 0.5, 0.3333, 0.432], ["Ga", 0.6667, 0.6667, 0.432], ["Ga", 0.8333, 1.0, 0.432], ["Ga", 0.6667, 0.1667, 0.432], ["Ga", 0.8333, 0.5, 0.432], ["Ga", 0.0, 0.8333, 0.432], ["Ga", 1.0, 0.3333, 0.432], ["N", 0.0, 0.5, 0.4184], ["N", 0.1667, 0.8333, 0.4184], ["N", 0.0, 0.0, 0.4184], ["N", 0.1667, 0.3333, 0.4184], ["N", 0.3333, 0.6667, 0.4184], ["N", 0.3333, 0.1667, 0.4184], ["N", 0.5, 0.5, 0.4184], ["N", 0.6667, 0.8333, 0.4184], ["N", 0.5, 0.0, 0.4184], ["N", 0.6667, 0.3333, 0.4184], ["N", 0.8333, 0.6667, 0.4184], ["N", 0.8333, 0.1667, 0.4184], ["Ga", 0.0, 0.5, 0.3767], ["Ga", 0.1667, 0.8333, 0.3767], ["Ga", 0.0, 0.0, 0.3767], ["Ga", 0.1667, 0.3333, 0.3767], ["Ga", 0.3333, 0.6667, 0.3767], ["Ga", 0.3333, 0.1667, 0.3767], ["Ga", 0.5, 0.5, 0.3767], ["Ga", 0.6667, 0.8333, 0.3767], ["Ga", 0.5, 0.0, 0.3767], ["Ga", 0.6667, 0.3333, 0.3767], ["Ga", 0.8333, 0.6667, 0.3767], ["Ga", 0.8333, 0.1667, 0.3767], ["N", 0.1667, 0.6667, 0.363], ["N", 0.3333, 1.0, 0.363], ["N", 0.1667, 0.1667, 0.363], ["N", 0.3333, 0.5, 0.363], ["N", 0.5, 0.8333, 0.363], ["N", 0.5, 0.3333, 0.363], ["N", 0.6667, 0.6667, 0.363], ["N", 0.8333, 1.0, 0.363], ["N", 0.6667, 0.1667, 0.363], ["N", 0.8333, 0.5, 0.363], ["N", 0.0, 0.8333, 0.363], ["N", 1.0, 0.3333, 0.363], ["H", 0.3333, 1.0, 0.3413], ["H", 0.1667, 0.1667, 0.3413], ["H", 0.3333, 0.5, 0.3413], ["H", 0.5, 0.8333, 0.3413], ["H", 0.6667, 0.6667, 0.3413], ["H", 0.6667, 0.1667, 0.3413], ["H", 0.8333, 0.5, 0.3413], ["H", 0.0, 0.8333, 0.3413], ["H", 1.0, 0.3333, 0.3413], ["Ga", 0.0007, 0.5, 0.9999], ["Ga", 0.166, 0.8359, 0.006], ["Ga", 0.99, 0.0165, 0.9985], ["Ga", 0.1668, 0.3338, 0.9984], ["Ga", 0.3284, 0.6647, 0.0013], ["Ga", 0.3365, 0.1714, 0.9977], ["Ga", 0.4988, 0.4952, 0.9999], ["Ga", 0.661, 0.8276, 0.0001], ["Ga", 0.5041, 0.0031, 0.0007], ["Ga", 0.6738, 0.3358, 0.9976], ["Ga", 0.8333, 0.6659, 0.9988], ["Ga", 0.8428, 0.1563, 0.9992], ["N", 0.1629, 0.6676, 0.0148], ["N", 0.335, 0.0035, 0.0129], ["N", 0.1676, 0.1677, 0.0128], ["N", 0.3327, 0.4999, 0.0136], ["N", 0.4968, 0.8324, 0.0143], ["N", 0.5056, 0.3309, 0.0134], ["N", 0.6664, 0.6633, 0.0129], ["N", 0.8207, 0.9869, 0.0168], ["N", 0.6762, 0.1689, 0.0118], ["N", 0.8358, 0.5024, 0.0137], ["N", 0.9988, 0.8423, 0.0107], ["N", 0.0014, 0.3337, 0.0129], ["Ga", 0.1661, 0.6652, 0.0563], ["Ga", 0.3353, 0.0027, 0.0555], ["Ga", 0.1671, 0.1671, 0.0545], ["Ga", 0.3331, 0.4993, 0.055], ["Ga", 0.5005, 0.8334, 0.0554], ["Ga", 0.5015, 0.3331, 0.0547], ["Ga", 0.6664, 0.6664, 0.0548], ["Ga", 0.8314, 0.9983, 0.0566], ["Ga", 0.6694, 0.1682, 0.0543], ["Ga", 0.833, 0.4997, 0.0549], ["Ga", 0.9974, 0.8349, 0.0548], ["Ga", 0.0004, 0.3331, 0.0548], ["N", 0.0, 0.5, 0.069], ["N", 0.1667, 0.8333, 0.069], ["N", 0.0, 0.0, 0.069], ["N", 0.1667, 0.3333, 0.069], ["N", 0.3333, 0.6667, 0.069], ["N", 0.3333, 0.1667, 0.069], ["N", 0.5, 0.5, 0.069], ["N", 0.6667, 0.8333, 0.069], ["N", 0.5, 0.0, 0.069], ["N", 0.6667, 0.3333, 0.069], ["N", 0.8333, 0.6667, 0.069], ["N", 0.8333, 0.1667, 0.069], ["Ga", 0.0, 0.5, 0.1107], ["Ga", 0.1667, 0.8333, 0.1107], ["Ga", 0.0, 0.0, 0.1107], ["Ga", 0.1667, 0.3333, 0.1107], ["Ga", 0.3333, 0.6667, 0.1107], ["Ga", 0.3333, 0.1667, 0.1107], ["Ga", 0.5, 0.5, 0.1107], ["Ga", 0.6667, 0.8333, 0.1107], ["Ga", 0.5, 0.0, 0.1107], ["Ga", 0.6667, 0.3333, 0.1107], ["Ga", 0.8333, 0.6667, 0.1107], ["Ga", 0.8333, 0.1667, 0.1107], ["N", 0.1667, 0.6667, 0.1244], ["N", 0.3333, 1.0, 0.1244], ["N", 0.1667, 0.1667, 0.1244], ["N", 0.3333, 0.5, 0.1244], ["N", 0.5, 0.8333, 0.1244], ["N", 0.5, 0.3333, 0.1244], ["N", 0.6667, 0.6667, 0.1244], ["N", 0.8333, 1.0, 0.1244], ["N", 0.6667, 0.1667, 0.1244], ["N", 0.8333, 0.5, 0.1244], ["N", 0.0, 0.8333, 0.1244], ["N", 1.0, 0.3333, 0.1244], ["Ga", 0.1667, 0.6667, 0.1661], ["Ga", 0.3333, 1.0, 0.1661], ["Ga", 0.1667, 0.1667, 0.1661], ["Ga", 0.3333, 0.5, 0.1661], ["Ga", 0.5, 0.8333, 0.1661], ["Ga", 0.5, 0.3333, 0.1661], ["Ga", 0.6667, 0.6667, 0.1661], ["Ga", 0.8333, 1.0, 0.1661], ["Ga", 0.6667, 0.1667, 0.1661], ["Ga", 0.8333, 0.5, 0.1661], ["Ga", 0.0, 0.8333, 0.1661], ["Ga", 1.0, 0.3333, 0.1661], ["N", 0.0, 0.5, 0.1798], ["N", 0.1667, 0.8333, 0.1798], ["N", 0.0, 0.0, 0.1798], ["N", 0.1667, 0.3333, 0.1798], ["N", 0.3333, 0.6667, 0.1798], ["N", 0.3333, 0.1667, 0.1798], ["N", 0.5, 0.5, 0.1798], ["N", 0.6667, 0.8333, 0.1798], ["N", 0.5, 0.0, 0.1798], ["N", 0.6667, 0.3333, 0.1798], ["N", 0.8333, 0.6667, 0.1798], ["N", 0.8333, 0.1667, 0.1798], ["Ga", 0.0, 0.5, 0.2215], ["Ga", 0.1667, 0.8333, 0.2215], ["Ga", 0.0, 0.0, 0.2215], ["Ga", 0.1667, 0.3333, 0.2215], ["Ga", 0.3333, 0.6667, 0.2215], ["Ga", 0.3333, 0.1667, 0.2215], ["Ga", 0.5, 0.5, 0.2215], ["Ga", 0.6667, 0.8333, 0.2215], ["Ga", 0.5, 0.0, 0.2215], ["Ga", 0.6667, 0.3333, 0.2215], ["Ga", 0.8333, 0.6667, 0.2215], ["Ga", 0.8333, 0.1667, 0.2215], ["N", 0.1667, 0.6667, 0.2351], ["N", 0.3333, 1.0, 0.2351], ["N", 0.1667, 0.1667, 0.2351], ["N", 0.3333, 0.5, 0.2351], ["N", 0.5, 0.8333, 0.2351], ["N", 0.5, 0.3333, 0.2351], ["N", 0.6667, 0.6667, 0.2351], ["N", 0.8333, 1.0, 0.2351], ["N", 0.6667, 0.1667, 0.2351], ["N", 0.8333, 0.5, 0.2351], ["N", 0.0, 0.8333, 0.2351], ["N", 1.0, 0.3333, 0.2351], ["H", 0.3333, 1.0, 0.2569], ["H", 0.1667, 0.1667, 0.2569], ["H", 0.3333, 0.5, 0.2569], ["H", 0.5, 0.8333, 0.2569], ["H", 0.6667, 0.6667, 0.2569], ["H", 0.6667, 0.1667, 0.2569], ["H", 0.8333, 0.5, 0.2569], ["H", 0.0, 0.8333, 0.2569], ["H", 1.0, 0.3333, 0.2569], ["O", 0.0117, 0.5188, 0.9607], ["Ti", 0.3789, 0.0674, 0.7132], ["Ti", 0.5308, 0.9599, 0.8143], ["O", 0.6137, 0.4205, 0.8991], ["Ti", 0.3343, 0.2461, 0.7653], ["O", 0.6198, 0.4062, 0.6882], ["Sr", 0.8582, 0.6399, 0.8576], ["O", 0.0361, 0.782, 0.7701], ["O", 0.7716, 0.2897, 0.7131], ["O", 0.2825, 0.499, 0.6931], ["O", 0.1304, 0.7192, 0.845], ["O", 0.0767, 0.3434, 0.7366], ["O", 0.7462, 0.1579, 0.8986], ["Sr", 0.0463, 0.8074, 0.668], ["Ti", 0.2391, 0.0785, 0.8879], ["O", 0.6313, 0.7916, 0.7209], ["O", 0.1695, 0.3412, 0.6371], ["O", 0.4952, 0.3334, 0.7902], ["Sr", 0.6486, 0.6363, 0.9287], ["O", 0.6186, 0.1559, 0.8113], ["O", 0.721, 0.7282, 0.7841], ["Ti", 0.1016, 0.9593, 0.7448], ["O", 0.1514, 0.1505, 0.7392], ["Sr", 0.5621, 0.1745, 0.9237], ["O", 0.4861, 0.2313, 0.735], ["O", 0.0565, 0.193, 0.6885], ["O", 0.9802, 0.2894, 0.7926], ["O", 0.6015, 0.2755, 0.6343], ["O", 0.1784, 0.9445, 0.7123], ["Ti", 0.8681, 0.516, 0.9426], ["O", 0.9567, 0.0198, 0.7872], ["O", 0.4294, 0.1611, 0.8768], ["Sr", 0.0176, 0.5042, 0.7705], ["O", 0.3728, 0.409, 0.7416], ["O", 0.1401, 0.0553, 0.8543], ["O", 0.0062, 0.3966, 0.6851], ["O", 0.7806, 0.0609, 0.6903], ["Ti", 0.8431, 0.6787, 0.7677], ["O", 0.1849, 0.6883, 0.6832], ["Sr", 0.9751, 0.1845, 0.9196], ["O", 0.414, 0.4106, 0.8551], ["O", 0.8318, 0.6447, 0.6416], ["Sr", 0.6479, 0.9166, 0.8827], ["O", 0.4468, 0.8157, 0.9124], ["O", 0.9071, 0.8596, 0.7382], ["O", 0.892, 0.8507, 0.8321], ["O", 0.8933, 0.9638, 0.8912], ["O", 0.3057, 0.1779, 0.6357], ["O", 0.6785, 0.861, 0.6391], ["Ti", 0.9338, 0.247, 0.7069], ["O", 0.8307, 0.1574, 0.6369], ["Ti", 0.8315, 0.0105, 0.6563], ["Ti", 0.2796, 0.7117, 0.8314], ["Ti", 0.4787, 0.2948, 0.659], ["O", 0.3505, 0.876, 0.804], ["Ti", 0.5343, 0.3462, 0.8668], ["O", 0.6307, 0.8108, 0.9606], ["O", 0.385, 0.4889, 0.9127], ["O", 0.9231, 0.5654, 0.9063], ["O", 0.2038, 0.9233, 0.9039], ["O", 0.7137, 0.3529, 0.9585], ["O", 0.4738, 0.8504, 0.8457], ["O", 0.5068, 0.9986, 0.9615], ["Sr", 0.816, 0.3946, 0.6606], ["O", 0.4448, 0.9576, 0.7205], ["O", 0.6182, 0.8995, 0.7891], ["O", 0.8668, 0.0969, 0.7408], ["Ti", 0.1684, 0.2037, 0.6563], ["Sr", 0.6418, 0.6452, 0.6716], ["Ti", 0.1745, 0.549, 0.6644], ["Sr", 0.1915, 0.368, 0.8297], ["Ti", 0.0272, 0.198, 0.768], ["O", 0.3349, 0.6551, 0.6397], ["O", 0.235, 0.5872, 0.8029], ["Sr", 0.1537, 0.9243, 0.8133], ["O", 0.6848, 0.3912, 0.8422], ["O", 0.6083, 0.678, 0.8785], ["Sr", 0.811, 0.243, 0.8517], ["O", 0.2662, 0.0509, 0.7685], ["O", 0.0362, 0.5203, 0.6362], ["Ti", 0.7986, 0.9006, 0.8056], ["O", 0.3159, 0.6914, 0.9632], ["O", 0.233, 0.8723, 0.636], ["O", 0.8219, 0.5453, 0.7956], ["O", 0.3151, 0.2729, 0.6847], ["Ti", 0.4262, 0.5556, 0.8775], ["O", 0.2213, 0.2027, 0.911], ["O", 0.4869, 0.4749, 0.9616], ["Ti", 0.3272, 0.3353, 0.9412], ["Ti", 0.6719, 0.37, 0.7253], ["Ti", 0.2408, 0.3481, 0.7126], ["Sr", 0.1902, 0.7016, 0.9016], ["Ti", 0.4775, 0.8276, 0.949], ["O", 0.7225, 0.3244, 0.7652], ["Ti", 0.8055, 0.9235, 0.7167], ["O", 0.0109, 0.2164, 0.8627], ["O", 0.2886, 0.5902, 0.8618], ["O", 0.8404, 0.6526, 0.9594], ["Ti", 0.9554, 0.031, 0.8574], ["O", 0.8538, 0.8782, 0.6822], ["O", 0.3504, 0.1939, 0.9591], ["Sr", 0.4935, 0.6611, 0.7615], ["O", 0.7829, 0.0074, 0.8363], ["O", 0.4385, 0.114, 0.6775], ["O", 0.7757, 0.5571, 0.7371], ["O", 0.9328, 0.1062, 0.9701], ["Sr", 0.4155, 0.8764, 0.6669], ["O", 0.2114, 0.2617, 0.7881], ["O", 0.5, 0.4559, 0.639], ["Sr", 0.6444, 0.0835, 0.7518], ["O", 0.009, 0.0354, 0.6383], ["O", 0.1886, 0.3406, 0.9593], ["Ti", 0.6587, 0.3477, 0.7991]]}, "definitions": "The barrier for holes is the channel's valence edge less the insulator's, and that for electrons is the insulator's conduction edge less the channel's. By our own rule, the glass's valence edge passes over one filled level for every 20 anions, which in oxides usually puts it 0.2 to 0.7 eV under the highest, and with nitrogen can put it further. Its conduction edge passes over up to as many empty levels that are spread over fewer than ten atoms.", "run_times": ["r²SCAN and HSE06 on the channel's crystal (4 atoms): 11 s on 16 vCPUs (Intel Xeon).", "melt, quench and vibrations of the glass with PET-MAD, 6 runs (104 atoms): 2,027 to 2,237 s each on 4 vCPUs (AMD EPYC).", "r²SCAN relaxation of the glass in the DFT code, 6 runs (104 atoms): 113 to 345 s each on 16 vCPUs (AMD EPYC).", "levels of the glass in the DFT code, once with HSE06 and twice with dielectric-dependent PBE0, 6 runs (104 atoms): 245 to 674 s each on 16 vCPUs (AMD EPYC, Intel Xeon).", "melt and quench of the insulator on the channel with PET-MAD, 10 runs (281 atoms): 1,000 to 1,819 s each on 16 vCPUs (AMD EPYC).", "r²SCAN relaxation of the stack in the DFT code, 10 runs (371 atoms): 382 to 2,041 s each on 16 vCPUs (AMD EPYC, Intel Xeon)."]}